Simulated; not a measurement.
{"material": "amorphous SiO₂/largely crystalline HfO₂ with an oxide layer of 75% Sn and 25% C", "family": "dipole layers between amorphous silica and largely crystalline hafnia", "design": {"dopant": "C", "codopant": "Sn", "share": 75}, "added_cations_1e14_per_cm2": {"C": 1.81, "Sn": 5.44}, "method": "Learned potentials made this structure. NEP89 quenched the two films, and PET-MAD relaxed them, and then, with every mass set to 25 u, melted the middle of the stack at 5000 K, held it at 3200 K for 4.5 ps, cooled it to 1400 K in 9 ps and then to 100 K, and relaxed it. r²SCAN at 500 eV (PAW, Γ point, dipole correction) then relaxed it for up to 12 steps, towards 0.12 eV/Å. Atoms tagged 0 stayed where the potentials put them, and those tagged 2 moved as one body. The undoped stacks' and crystalline oxides' values were calculated beforehand in the DFT code, with the same PAW files. A threshold shift is the vacuum step of a blank, which is the same stack with a layer of HfO₂, less this stack's. In trials with C alone, no chain of bonds joined the silica to the hafnia in 12 of 16 cells. The shift of such a cell is that of two separate faces with the oxide between them, and not of a bonded gate stack. About half of the carbon was free CO₂.", "check_against_measurements": "This method missed its check: for six elements, differences between mean shifts were 0.32 V off, where 0.25 was allowed and predicting no change gives 0.44. That supports a large change's direction, and not its size. The other quantities are unchecked. No measured shift was compared for C. No measured shift was compared for Sn.", "limits": "There is no silicon channel, gate metal or fixed charge, and the layer was put at the interface by hand. The potentials have no explicit long-range electrostatics. PET-MAD's energies favour large dipoles more than r²SCAN's do, so it probably exaggerates differences between layers. The slab's free faces can set its gap. The melt's height is fixed by an assumed volume for each oxide, which the added thickness mostly repeats.", "note": "This is one small glass. Its step scatters from glass to glass by 0.6 to 1.2 V, depending on the layer, so only the mean of many is a prediction. A state's shares are as the DFT code divides it among the atoms, and another division would give other shares.", "zero_of_the_shifts": "The blank only adds HfO₂ to HfO₂, which should shift nothing, yet its vacuum step lies 0.26 ± 0.05 V from that of the stack with no layer, for an unknown cause. So the zero of these shifts is unsure by about that much, and those from the blank were mostly more negative than the measured ones. This layer's mean shift is negative from the blank and positive from the stack with no layer, so the calculation doesn't show which way it moves a threshold.", "threshold_shift_of_all_cells_V": {"mean": -0.036, "standard_error": 0.083, "cells": 109, "mean_from_the_stack_with_no_layer": 0.243}, "r2SCAN": {"vacuum_step_hafnia_less_silica_eV": -1.802, "slab_gap_eV": 2.689, "highest_filled_state_shares": {"Si": 0.02, "O": 0.96, "Hf": 0.0, "Sn": 0.01, "C": 0.0}, "lowest_empty_state_shares": {"Si": 0.02, "O": 0.59, "Hf": 0.07, "Sn": 0.31, "C": 0.0}, "threshold_shift_V": 0.274, "largest_force_left_eV_per_angstrom": 1.064, "dopants": {"C": {"effective_coordination_number": 2.49, "oxygen_bond_angstrom": 1.226, "share_of_its_oxygens_on_Si": 0.0, "share_of_its_oxygens_on_Hf": 0.2}, "Sn": {"effective_coordination_number": 4.62, "oxygen_bond_angstrom": 2.006, "share_of_its_oxygens_on_Si": 0.54, "share_of_its_oxygens_on_Hf": 0.38}}, "Si_O_Si_bridges": 39, "oxygens_on_one_Si": 18, "O_O_bonds": 0}, "structure_from_the_learned_potentials": {"cell_angstrom": [10.5, 10.5, 30.0], "elements": "Si O O O O O O O O O Si O Si O O Si Si Si O O O O Si O O O O O Si O O Si O O O Si Si O O O O O O O O Si O Si O O Si Si Si O Si Si Si Si O O Si O O Si O O O Si O O Si O O O Hf Hf Hf O O Hf Hf O O O O Hf O O O Hf O O Hf O O O Hf O O Hf Hf Hf O Hf O O O O Hf O Hf O O O Hf Hf O O O O Hf O Hf O Hf O O O O Hf O O O O O O O Hf O O O O Hf Hf O Sn O O C Sn O O O O Sn Sn O O O O Sn O O O O Sn C O", "tags": "101111111000101100001001001001001111110001001000101111111000110011000111211211111111222211121212121221211221222221112122212122121222112111211222111111111111111111111111", "positions_angstrom": [[7.701, 3.683, 12.64], [1.604, 3.578, 8.886], [9.011, 1.564, 9.972], [5.384, 6.076, 14.056], [9.576, 7.377, 12.151], [8.147, 9.649, 10.123], [7.751, 9.858, 12.715], [8.118, 5.131, 12.009], [5.63, 9.579, 10.846], [5.848, 6.997, 9.248], [1.526, 3.075, 7.352], [8.261, 9.441, 5.621], [9.777, 1.802, 11.386], [1.726, 1.472, 7.287], [10.295, 6.599, 14.577], [1.271, 7.106, 14.073], [8.939, 3.014, 6.268], [4.393, 4.19, 7.294], [9.164, 0.213, 7.744], [5.529, 4.785, 6.236], [4.59, 1.39, 11.064], [5.599, 0.946, 6.45], [9.341, 0.075, 6.127], [1.124, 8.634, 13.544], [7.541, 5.536, 7.806], [2.897, 3.779, 6.689], [1.518, 2.527, 13.849], [0.413, 10.182, 5.865], [8.28, 0.438, 9.065], [2.084, 6.169, 13.031], [4.138, 5.215, 8.527], [7.196, 8.347, 6.254], [1.158, 5.477, 10.651], [7.06, 7.61, 11.643], [6.457, 3.02, 11.823], [5.275, 2.069, 12.457], [2.218, 8.84, 9.415], [7.326, 3.887, 14.197], [1.435, 9.415, 8.105], [3.192, 10.084, 6.217], [8.231, 4.339, 5.564], [10.386, 0.427, 11.988], [5.116, 2.912, 7.99], [6.744, 0.899, 8.78], [8.518, 6.605, 9.848], [7.1, 5.345, 6.246], [7.702, 2.66, 7.291], [7.386, 6.855, 8.75], [2.983, 9.95, 10.354], [7.171, 6.848, 5.566], [1.463, 3.868, 10.444], [4.286, 6.568, 9.405], [2.121, 0.989, 17.145], [8.899, 2.593, 12.487], [4.5, 0.001, 10.147], [8.344, 6.625, 11.457], [7.113, 9.214, 11.365], [1.708, 10.411, 6.849], [7.702, 8.119, 7.783], [9.097, 1.572, 5.476], [7.519, 2.178, 16.962], [2.815, 3.978, 11.39], [4.488, 10.1, 8.446], [6.295, 1.896, 7.588], [1.065, 8.289, 10.385], [0.501, 2.778, 11.063], [5.653, 8.899, 6.271], [4.717, 10.113, 6.837], [10.487, 3.394, 6.778], [3.244, 7.692, 8.866], [2.529, 5.602, 11.592], [3.817, 6.365, 10.958], [4.666, 5.924, 24.524], [0.922, 4.146, 18.877], [5.082, 5.981, 18.21], [6.105, 9.427, 22.997], [10.131, 2.487, 19.162], [5.775, 0.925, 13.489], [1.168, 5.971, 20.853], [7.221, 0.674, 20.173], [3.067, 7.56, 20.492], [4.478, 0.538, 18.948], [9.245, 7.698, 19.789], [6.543, 5.865, 20.892], [2.225, 5.926, 24.473], [0.855, 2.426, 22.992], [9.917, 9.426, 24.524], [4.99, 0.677, 22.706], [3.21, 2.166, 17.022], [4.809, 2.442, 18.236], [0.156, 8.88, 17.136], [10.239, 7.676, 22.709], [5.205, 9.439, 17.899], [4.992, 7.675, 22.71], [4.696, 4.959, 16.552], [10.241, 4.177, 22.708], [10.293, 5.909, 19.231], [2.225, 2.426, 24.465], [1.622, 7.774, 18.931], [8.771, 4.174, 24.101], [6.108, 2.426, 23.002], [7.215, 4.011, 20.404], [9.917, 5.925, 24.524], [7.038, 7.74, 20.067], [6.486, 9.491, 21.017], [4.991, 4.175, 22.71], [2.266, 0.674, 22.51], [4.117, 7.724, 17.364], [0.856, 5.927, 22.998], [2.225, 9.43, 24.471], [3.518, 4.173, 24.098], [7.476, 2.428, 24.48], [7.519, 4.171, 22.517], [6.161, 2.281, 20.868], [2.284, 4.161, 20.379], [9.025, 7.179, 15.879], [7.518, 0.681, 22.517], [3.523, 2.655, 19.9], [7.518, 7.676, 22.516], [4.666, 9.425, 24.521], [3.519, 0.674, 24.096], [9.008, 4.543, 19.714], [6.105, 5.924, 23.0], [7.027, 9.453, 18.736], [3.52, 7.674, 24.099], [7.475, 9.429, 24.471], [2.181, 7.082, 15.417], [2.268, 4.177, 22.511], [3.406, 9.456, 20.657], [8.77, 7.675, 24.1], [9.919, 2.424, 24.521], [10.239, 0.675, 22.706], [0.89, 9.805, 20.814], [1.472, 0.974, 18.686], [4.666, 2.423, 24.524], [2.88, 10.046, 16.956], [1.056, 2.404, 20.845], [2.65, 0.74, 20.4], [7.476, 5.927, 24.472], [4.97, 7.699, 19.693], [8.656, 2.136, 20.401], [2.268, 7.675, 22.515], [0.856, 9.426, 22.996], [8.771, 0.675, 24.1], [8.911, 2.792, 17.522], [9.621, 0.074, 16.5], [9.886, 6.275, 17.373], [5.916, 8.2, 14.18], [2.162, 1.587, 13.653], [5.475, 4.142, 14.903], [3.519, 5.616, 19.657], [9.417, 0.326, 18.598], [8.608, 9.155, 15.47], [6.782, 1.565, 18.317], [6.818, 10.094, 14.501], [10.474, 9.179, 19.23], [5.78, 10.067, 16.19], [7.199, 6.661, 15.203], [6.889, 6.769, 18.245], [8.042, 1.115, 15.806], [2.204, 8.182, 16.975], [2.79, 0.629, 13.469], [5.813, 4.121, 18.932], [6.135, 2.838, 16.42], [4.49, 3.126, 13.497], [0.105, 9.012, 11.905], [6.156, 6.995, 14.467], [0.781, 1.098, 16.214]]}, "structure_after_r2SCAN": {"cell_angstrom": [10.5, 10.5, 30.0], "elements": "Si O O O O O O O O O Si O Si O O Si Si Si O O O O Si O O O O O Si O O Si O O O Si Si O O O O O O O O Si O Si O O Si Si Si O Si Si Si Si O O Si O O Si O O O Si O O Si O O O Hf Hf Hf O O Hf Hf O O O O Hf O O O Hf O O Hf O O O Hf O O Hf Hf Hf O Hf O O O O Hf O Hf O O O Hf Hf O O O O Hf O Hf O Hf O O O O Hf O O O O O O O Hf O O O O Hf Hf O Sn O O C Sn O O O O Sn Sn O O O O Sn O O O O Sn C O", "tags": "101111111000101100001001001001001111110001001000101111111000110011000111211211111111222211121212121221211221222221112122212122121222112111211222111111111111111111111111", "positions_angstrom": [[7.83, 3.632, 12.465], [1.604, 3.578, 8.886], [9.064, 1.52, 9.983], [5.097, 5.999, 13.775], [9.598, 7.365, 12.097], [8.126, 9.625, 10.078], [7.725, 9.78, 12.658], [8.183, 5.057, 11.778], [5.61, 9.501, 10.823], [5.848, 6.997, 9.248], [1.526, 3.075, 7.352], [8.261, 9.441, 5.621], [9.878, 1.677, 11.374], [1.726, 1.472, 7.287], [10.067, 6.344, 14.382], [1.095, 6.809, 14.043], [8.939, 3.014, 6.268], [4.393, 4.19, 7.294], [9.164, 0.213, 7.744], [5.529, 4.785, 6.236], [4.628, 1.366, 10.906], [5.599, 0.946, 6.45], [9.341, 0.075, 6.127], [1.091, 8.43, 13.69], [7.541, 5.536, 7.806], [2.897, 3.779, 6.689], [1.68, 3.272, 14.063], [0.413, 10.182, 5.865], [8.28, 0.438, 9.065], [2.017, 6.07, 12.947], [4.138, 5.215, 8.527], [7.196, 8.347, 6.254], [1.041, 5.277, 10.716], [7.096, 7.538, 11.594], [6.636, 2.823, 11.715], [5.335, 1.982, 12.28], [2.232, 8.811, 9.386], [7.423, 3.983, 13.987], [1.435, 9.415, 8.105], [3.192, 10.084, 6.217], [8.231, 4.339, 5.564], [10.277, 0.269, 12.07], [5.116, 2.912, 7.99], [6.744, 0.899, 8.78], [8.571, 6.642, 9.782], [7.1, 5.345, 6.246], [7.702, 2.66, 7.291], [7.386, 6.855, 8.75], [2.988, 9.896, 10.356], [7.171, 6.848, 5.566], [1.501, 3.717, 10.453], [4.28, 6.574, 9.374], [2.279, 0.812, 16.662], [9.103, 2.63, 12.423], [4.504, -0.064, 10.102], [8.407, 6.592, 11.375], [7.11, 9.145, 11.292], [1.708, 10.411, 6.849], [7.702, 8.119, 7.783], [9.097, 1.572, 5.476], [7.75, 2.049, 16.493], [2.896, 3.944, 11.294], [4.488, 10.1, 8.446], [6.295, 1.896, 7.588], [1.121, 8.196, 10.38], [0.762, 2.436, 11.05], [5.653, 8.899, 6.271], [4.717, 10.113, 6.837], [10.487, 3.394, 6.778], [3.269, 7.702, 8.792], [2.48, 5.531, 11.516], [3.716, 6.38, 10.895], [4.959, 5.78, 24.057], [1.172, 4.041, 18.405], [5.333, 5.824, 17.826], [6.398, 9.283, 22.53], [10.35, 2.391, 18.669], [5.662, 0.814, 13.343], [1.447, 5.832, 20.436], [7.448, 0.546, 19.662], [3.231, 7.334, 19.989], [4.811, 0.552, 18.662], [9.452, 7.569, 19.423], [6.833, 5.726, 20.414], [2.518, 5.782, 24.006], [1.148, 2.282, 22.525], [10.21, 9.282, 24.057], [5.283, 0.533, 22.239], [3.433, 1.915, 16.511], [5.051, 2.358, 17.687], [0.402, 8.793, 16.826], [10.532, 7.532, 22.242], [5.22, 9.258, 17.76], [5.284, 7.531, 22.244], [4.721, 4.64, 16.322], [10.534, 4.033, 22.241], [10.552, 5.779, 18.774], [2.518, 2.282, 23.998], [1.712, 7.446, 18.511], [9.064, 4.03, 23.634], [6.401, 2.282, 22.535], [7.492, 3.858, 19.949], [10.21, 5.781, 24.057], [7.311, 7.617, 19.618], [6.732, 9.353, 20.56], [5.284, 4.031, 22.243], [2.559, 0.53, 22.043], [4.247, 7.506, 17.002], [1.149, 5.783, 22.531], [2.518, 9.286, 24.004], [3.811, 4.029, 23.631], [7.769, 2.285, 24.013], [7.812, 4.027, 22.05], [6.426, 2.158, 20.43], [2.503, 4.016, 19.921], [8.731, 6.882, 15.681], [7.811, 0.537, 22.05], [3.734, 2.585, 19.349], [7.81, 7.532, 22.049], [4.959, 9.281, 24.054], [3.812, 0.53, 23.629], [9.302, 4.366, 19.295], [6.398, 5.781, 22.533], [7.174, 9.295, 18.293], [3.813, 7.53, 23.632], [7.768, 9.285, 24.004], [1.954, 6.56, 15.41], [2.561, 4.033, 22.044], [3.445, 9.241, 19.474], [9.063, 7.531, 23.633], [10.212, 2.28, 24.054], [10.532, 0.531, 22.239], [1.158, 9.653, 20.37], [1.653, 0.946, 18.219], [4.959, 2.279, 24.057], [3.019, 9.844, 16.652], [1.32, 2.268, 20.385], [2.896, 0.665, 19.856], [7.769, 5.783, 24.006], [5.243, 7.521, 19.279], [8.895, 1.99, 19.915], [2.561, 7.531, 22.048], [1.148, 9.282, 22.529], [9.064, 0.531, 23.633], [9.152, 2.666, 17.023], [9.764, -0.184, 16.092], [9.888, 6.133, 17.044], [5.635, 8.144, 13.929], [2.069, 2.249, 13.647], [5.532, 4.111, 14.589], [3.772, 5.478, 19.249], [9.57, 0.153, 18.193], [8.587, 8.852, 15.348], [7.029, 1.478, 17.86], [6.692, 9.964, 14.343], [10.668, 9.032, 18.834], [5.751, 9.992, 16.036], [6.868, 6.567, 14.95], [7.156, 6.636, 17.713], [8.208, 0.906, 15.391], [2.355, 7.984, 16.614], [2.429, 1.205, 13.256], [6.087, 3.99, 18.487], [6.363, 2.708, 15.961], [4.565, 3.101, 13.222], [0.263, 8.905, 11.961], [5.859, 6.932, 14.196], [0.922, 0.864, 15.753]]}, "run_times": ["melt and quench of 2 cells with the learned potential PET-MAD, 64 runs (168 atoms): 2,251 to 5,944 s each on 4 vCPUs (AMD EPYC, Intel Xeon).", "r²SCAN relaxation, 119 runs (168 atoms): 182 to 920 s each on 16 vCPUs (AMD EPYC, Intel Xeon).", "HSE06 single point, 4 runs (168 atoms): 528 to 928 s each on 16 vCPUs (AMD EPYC, Intel Xeon)."]}